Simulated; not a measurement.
{"material": "amorphous B₅₄C₄₆ at 1.868 g/cm³", "family": "covalent amorphous films", "design": {"base": "B", "second": "C", "second_percent": 46, "third": null, "third_percent": 0, "fourth": null, "fourth_percent": 0, "packing": 65}, "nominal_atomic_percent": {"B": 54.0, "C": 46.0}, "method": "Learned potentials (NEPs) cooled 6 melts of about 100 atoms (starting temperature 2900 to 3400 K) at 6.3 to 7.5 K/ps, at the design's density. Of several coolings of each, the amorphous one of lowest energy was annealed by the learned potential PET-MAD. The amorphous ones were 6 from NEP89. r²SCAN+rVV10 then relaxed each glass's atoms at 0 K. Springs hindered gas molecules from forming while it was hot, and where there is Si they also hinder any O from bonding to C or H. The density is an input. So fast a quench leaves far more dangling bonds than a real film has, and the composition may really crystallise or unmix. VASP then calculated the cells in r²SCAN+rVV10 at one k-point, without spin. A cell counts as relaxed if no force is over 0.15 eV/Å. A learned potential proposes how the ions follow a strain or a field, and directions in which it slides are pinned. That can leave one cell's modulus a fifth too high. The moduli are Voigt's averages, an upper bound. Neighbours are counted within 0.4 Å of the sum of their covalent radii but not across four-membered rings, and their means are over the atoms other than hydrogen. The mean bond length averages each kind of bond's median, and leaves out bonds to hydrogen. The formation energy is from the elements' crystals and molecules, whose runs had their own cutoff and k-meshes, with no correction. The electrons' responses are plain r²SCAN's. The spectrum is of independent electrons on a finer mesh, with the empty bands raised by HSE06's shift. The index is at 633 nm, from ε∞ in a finite field, with that spectrum's dispersion. A defect's absorption can pull a cell's index below √ε∞.", "check_against_measurements": {"summary": "Against measurements on deposited films, at their measured densities, this method's mean error, and its root-mean-square error in a change, were: Young's modulus 15% high and 31% (9 cases, and 4 with no value); index 31% high and 76% (10 cases, and 7 with no value); dielectric constant κ 4% low and 23% (13 cases, and 1 with no value). Over amorphous materials of all sorts, they were 1% high and 2% for 50 bond lengths, and 1% high and 13% for 53 coordination numbers. The index did no better than predicting no change. No formation energy or thermal conductivity was compared.", "properties": {"Young's modulus": {"bar": "missed, with an error in a change of 31%, against a bar of 22% and 143% for predicting no change", "least_change_taken_as_resolved": "37%"}, "dielectric constant κ": {"bar": "missed, with an error in a change of 23%, against a bar of 15% and 40% for predicting no change", "least_change_taken_as_resolved": "27%"}, "mean bond length": {"bar": "missed, with an error in a change of 2.7% among films, against a bar of 2% and 22% for predicting no change", "least_change_taken_as_resolved": "4%"}, "mean coordination number": {"bar": "missed, with an error in a change of 13% (15% among films), against a bar of 10% and 69% for predicting no change", "least_change_taken_as_resolved": "17%"}}, "failed": {"refractive index": "an error in a change of 76%, against a bar of 3.5% and 18% for predicting no change"}}, "density_g_per_cm3": {"mean": 1.868, "standard_error": 0.0, "cells": 6}, "youngs_modulus_gpa": {"mean": 186.212, "standard_error": 3.393, "cells": 6}, "mean_coordination": {"mean": 3.79, "standard_error": 0.047, "cells": 6}, "mean_bond_length_angstrom": {"mean": 1.623, "standard_error": 0.002, "cells": 6}, "formation_energy_ev_per_atom": {"mean": 0.406, "standard_error": 0.014, "cells": 6}, "pressure_gpa": {"mean": -4.078, "standard_error": 0.835, "cells": 6}, "reuss_lower_bound_on_youngs_modulus_gpa": 172.668, "neighbours": {"B": {"B": {"number": 1.426, "median_distance_angstrom": 1.817}, "C": {"number": 2.454, "median_distance_angstrom": 1.59}}, "C": {"B": {"number": 2.88, "median_distance_angstrom": 1.59}, "C": {"number": 0.804, "median_distance_angstrom": 1.456}}}, "notes_on_the_results": {"remarks": ["Cell 2 gave no response to a field. Its ε∞ was very uneven or far too large, as a level in the gap can make it, and is left out.", "Cell 3 gave no response to a field. Its gap in r²SCAN is under 0.25 eV, which is too narrow for a finite field.", "Cell 4 gave no response to a field. The electrons didn't reach self-consistency.", "The cells that count have small voids, as 2% of their volume lies over 2.5 Å from any atom.", "HSE06's highest filled and lowest empty levels at Γ, which may be a defect's, lie 0.96, 0.43, 0.38, 0.60 eV apart in the cells. It puts the six levels on each side of the gap 0.52 eV further apart, on average, than r²SCAN does."]}, "run_times": ["melt and quenches on learned NEPs in LAMMPS, and an anneal on PET-MAD-S 1.6, 6 runs (100 atoms): 2,690 to 4,385 s each on 4 vCPUs (AMD EPYC, Intel Xeon).", "r²SCAN+rVV10 relaxation in VASP, 6 runs (100 atoms): 387 to 1,608 s each on 16 vCPUs (AMD EPYC, Intel Xeon).", "r²SCAN response to a field in VASP, 2 runs (100 atoms): 1,135 to 1,596 s each on 16 vCPUs (AMD EPYC).", "r²SCAN+rVV10 force constants in VASP, 2 runs (100 atoms): 269 to 776 s each on 16 vCPUs (AMD EPYC, Intel Xeon).", "r²SCAN+rVV10 elastic constants in VASP, 6 runs (100 atoms): 573 to 1,009 s each on 16 vCPUs (AMD EPYC, Intel Xeon).", "HSE06 levels in VASP, 4 runs (100 atoms): 57 to 96 s each on 16 vCPUs (AMD EPYC).", "r²SCAN optical spectrum in VASP, 4 runs (100 atoms): 208 to 473 s each on 16 vCPUs (AMD EPYC, Intel Xeon).", "r²SCAN response to a field in VASP, with no result, 2 runs: 30 to 3,480 s each on 16 vCPUs (AMD EPYC, Intel Xeon)."]}